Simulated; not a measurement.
{"formula": "Sn2O3", "space_group": "R-3", "property": "band gap", "method": {"name": "HSE06, without phonons or spin–orbit coupling, but for the values that name the coupling", "program": "dft", "known_error": "In our tests on 31 oxides and halides of Zn, Cd, Ga, In, Ge, Sn or Sb, HSE06's gap was nearly always narrower than the measured one, by 0.55 eV on average."}, "notes": ["HSE06's band edges were sought on its k-mesh, at points where the ground state's bands lie at or near their edges, and where its own levels pointed to a narrower gap. So a place that symmetry doesn't fix is usually taken from those bands, and is only rough.", "The change that spin–orbit coupling makes to the gap is from HSE06 made self-consistent with it.", "Coordinates of k are in the reciprocal axes of the conventional cell."], "caution": "The crystal's structure or ground state is in some doubt; see the notes after the results.", "structure": {"cell": {"a": 5.314, "c": 20.602}, "sites": [["Sn", "6c", 0, 0, 0.1072], ["Sn", "6c", 0, 0, 0.3331], ["O", "18f", 0.0009, 0.3472, 0.0541]], "relaxed_in": "r²SCAN+rVV10", "starting_structure": "a calculated one from the Open Quantum Materials Database"}, "values": {"band_gap_eV": 3.21, "gap_type": "indirect", "valence_top_at": "Γ", "conduction_bottom_at": "near k = (0.33, 0.27, 0.36)", "least_direct_gap_eV": 3.5, "least_direct_gap_at": "Γ", "band_gap_with_spin_orbit_eV": 3.2, "least_direct_gap_with_spin_orbit_eV": 3.48}, "ground_state": {"method": "r²SCAN+rVV10", "program": "dft", "energy_above_hull_meV_per_atom": 85, "band_gap_eV": 2.65, "band_gap_with_spin_orbit_eV": 2.64, "magnetic_order": "none"}, "notes_on_the_results": {"notes": ["The remaining notes are on the crystal's structure and ground state.", "Only estimates put some other structures of this formula higher, so one may still be lower. They rest partly on a stored DFT result in the DFT code's r²SCAN, shifted by a fit to the scale of the DFT code's r²SCAN+rVV10, and partly on a structure that a learned potential relaxed, and DFT didn't."]}, "run_times": {"this_property": ["HSE06 single point with band energies, 2 runs (10 atoms): 6 s (25 k-points, bands at 1 k-point) and 14 s (81 k-points, bands at 3 k-points) on 16 vCPUs (AMD EPYC).", "HSE06+SOC single point with band energies (10 atoms, 25 k-points, bands at 1 k-point): 42 s on 16 vCPUs (Intel Xeon 6975P-C).", "Together these used 17 vCPU-minutes."]}}